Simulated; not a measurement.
{"fragment": "CH2CO", "formula": "C2H2O", "face": "Ir(211)", "about": "Part of a network of reactions for the thermal atomic layer deposition of Ir on itself. The slab was cut from the crystal at rev-vdW-DF2's lattice (a = 3.859 Å), and is 8.5 Å thick, with its lowest 50% of atoms held. It has (111) terraces three atoms wide, between (100) steps. In rev-vdW-DF2's tests of this slab with Cl, CO and an adatom, a finer k-mesh than the energies' moved an energy of adsorption by up to 0.008 eV (0.4%), a wider cell (where the site was the same) by 0.009 eV (0.5%), and more held layers by 0.02 eV (1.2%), where the percentages are of those energies' mean size.", "method": "Plane-wave PAW DFT. rev-vdW-DF2 made the structures and vibrations, from starts that learned potentials proposed, and r²SCAN+rVV10, optB88-vdW and RPBE are single points on those structures. optB88-vdW is close kin to rev-vdW-DF2, so their agreement shows little, and RPBE has no dispersion, so it binds large fragments too weakly. A star marks what is adsorbed. Each fragment is alone in its cell on a clean face, where a film that grows is crowded and rough. Energies are electronic, with no zero-point energy unless they say so. The slab is Ir72, with its lowest 36 atoms held, in a cell of 1.09 nm² by 25 Å, with a dipole correction. Its k-mesh is 2×2 shifted for structures and 3×3 shifted for energies, which are extrapolated from a Gaussian smearing of 0.2 eV. Each energy had a search for lower electronic states. rev-vdW-DF2's also tested for a magnet, and the other methods have spin only where it found one. Free molecules and solids were relaxed in rev-vdW-DF2 too, in cells and meshes of their own, and each method has one cutoff for them and the slab. Atoms count as bonded within 1.22 times the sum of their covalent radii plus 0.1 Å, and hollows of different stacking aren't told apart. Wavenumbers are with the slab held still, so by the reduced mass the stretch of a bond to one of its atoms is too low, by up to about half where that atom is much the lighter.", "search": "The learned potential PET-MAD relaxed 112 starts, which were made by docking it at random sites. It then tried 64 changes to the lowest. Another learned potential relaxed 144 more starts. DFT relaxed 5 of the proposed structures.", "known_errors": ["Against 9 binding energies of H, O and small molecules on Ru, Rh and Ir, derived from measurements, the mean absolute error was 0.33 eV (29% of the mean size) in rev-vdW-DF2, 0.49 (43%) in r²SCAN+rVV10, 0.33 (29%) in optB88-vdW and 0.29 (25%) in RPBE. In rev-vdW-DF2, all of them were too strong. RPBE's error is mostly that of NH₃ and two alkanes, which it binds too weakly or not at all. In rev-vdW-DF2, 7 differences between them of over 0.2 eV (0.61 on average) were 25% off, and 100% had the right sign. So rev-vdW-DF2 missed our pass mark (0.2 eV and 25%, with differences under 50% off and 85% right in sign). Trends between faces are barely tested. No measured case had a halogen, a precursor or a large ligand, or was on Mo or a compound.", "A random 75 early fragments were searched again, about three times as hard and from another seed. In rev-vdW-DF2 that found a state over 0.1 eV lower (3% of a mean formation energy) in 6 of them, by at most 0.8 eV. The larger ones among them had had about 50 to 65 starts on PET-MAD, where later ones have 112."], "adsorption_energy_eV": {"reaction": "CH2CO(g) → CH2CO*", "rev-vdW-DF2": -2.22, "r²SCAN+rVV10": -2.44, "optB88-vdW": -2.17, "RPBE": -1.55, "range": "0.89 eV, 42% of their mean size (0.27 eV without RPBE)", "signs": "agree"}, "formation_energy_eV": {"reaction": "2 CH4(g) + H2O(g) → CH2CO* + 4 H2(g)", "rev-vdW-DF2": 1.65, "r²SCAN+rVV10": 1.85, "optB88-vdW": 1.61, "RPBE": 2.4, "range": "0.79 eV, 42% of their mean size (0.24 eV without RPBE)", "signs": "agree"}, "desorption": {"about": "Whole, by detailed balance with an ideal gas, assuming that every collision sticks with no barrier, on 15 sites a nm². It may react sooner. The adsorbate's atoms vibrate harmonically on a rigid slab, with imaginary modes and those under 50 cm⁻¹ raised to that, which understates the entropy of what is loosely bound.", "°C": [200, 300, 400], "rev-vdW-DF2_zero_point_change_on_adsorbing_eV": 0.06, "free_energy_of_adsorption_at_10_Pa_eV": {"rev-vdW-DF2": [-0.96, -0.71, -0.46], "r²SCAN+rVV10": [-1.18, -0.93, -0.68], "optB88-vdW": [-0.91, -0.66, -0.41], "RPBE": [-0.29, -0.04, 0.21]}, "log10_rate_constant_per_s": {"rev-vdW-DF2": [-6.1, -2.1, 0.6], "r²SCAN+rVV10": [-8.5, -4.1, -1.1], "optB88-vdW": [-5.6, -1.8, 0.9], "RPBE": [1.0, 3.7, 5.6], "range": [9.5, 7.8, 6.7], "range_without_RPBE": [2.9, 2.3, 2.0]}}, "in_rev-vdW-DF2": {"bonded": "C to 1 Ir (×2)", "bonds_to_the_slab_Å": {"C1–Ir(s)": [2.1], "C4–Ir(s)": [2.02]}, "own_bonds_Å": {"C1–H2": 1.1, "C1–H3": 1.1, "C1–C4": 1.51, "C4–O5": 1.2}, "bader_charge_e": -0.19, "bader_charges_e": {"C1": -0.15, "H2": 0.07, "H3": 0.07, "C4": 0.86, "O5": -1.04}, "work_function_eV": {"clean": 5.53, "with_it": 5.58}, "d_band_centre_of_the_bonded_atoms_when_clean_eV": -1.9, "largest_move_of_a_slab_atom_Å": 0.05, "wavenumbers_cm-1": "26 75 128 234 402 441 584 616 865 988 1005 1303 1684 2926 2993", "poses_and_their_eV_above_it_on_the_structures_mesh": [["C to 1 Ir (×2)", 0.0], ["C to 1 Ir (×2); O to 1 Ir", 0.1], ["C to 1 Ir (×2); O to 1 Ir", 0.13], ["C to 1 Ir; C to 2 Ir; O to 2 Ir", 0.18], ["C to 1 Ir; C to 2 Ir; O to 1 Ir", 0.2]], "structure_Å": "C1 0.00 0.00 1.88; H2 -0.69 -0.32 2.68; H3 0.35 1.03 2.05; C4 1.18 -0.94 1.83; O5 2.03 -1.15 2.66; Ir(s) -1.03 -0.15 0.05; Ir(s) 1.07 -1.87 0.04"}, "run_times": ["a search for a fragment's poses with the learned potential PET-MAD (77 atoms): 460 s on 16 vCPUs (AMD EPYC).", "relaxations with a learned potential, and not DFT (77 atoms): 29 s on one shared H100.", "rev-vdW-DF2 relaxation of a slab, 6 runs (72 to 77 atoms): 37 to 288 s each on 16 vCPUs (AMD EPYC, Intel Xeon).", "rev-vdW-DF2 single point on a slab, with a search for lower electronic states, 3 runs (72 to 77 atoms): 23 to 952 s each on 16 vCPUs (AMD EPYC, Intel Xeon).", "r²SCAN+rVV10 single point on a slab, with a search for lower electronic states, 2 runs (72 to 77 atoms): 120 to 258 s each on 16 vCPUs (AMD EPYC, Intel Xeon).", "optB88-vdW single point on a slab, with a search for lower electronic states, 2 runs (72 to 77 atoms): 48 to 57 s each on 16 vCPUs (AMD EPYC).", "RPBE single point on a slab, with a search for lower electronic states, 2 runs (72 to 77 atoms): 37 to 64 s each on 16 vCPUs (AMD EPYC, Intel Xeon).", "rev-vdW-DF2 force constants of an adsorbate by finite differences in the DFT code (77 atoms): 842 s on 16 vCPUs (Intel Xeon)."]}